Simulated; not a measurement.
{"material": "Al0.67Sc0.33N with B on 16.7% of the cation sites, as a (0001) film at -3% biaxial strain", "wanted": "its permittivity, stiffness and piezoelectric constants", "series": ["Wurtzites with 8 B on cation sites, in a cell of 48 formula units, as a film at -3% strain: the host changes", "Al0.67Sc0.33N with n B on cation sites, in a cell of 48 formula units, as a film at -3% strain: the number n changes", "Al0.67Sc0.33N with 8 B on cation sites, in a cell of 48 formula units, as a film: the strain changes", "Al0.67Sc0.33N with 8 X on cation sites, in a cell of 48 formula units, as a film at -3% strain: the element X changes"], "method": "Plane-wave PAW DFT in our DFT code, at 0 K, in a neutral periodic cell of 48 formula units, Al24Sc16B8N48, with a smooth cutoff centred at 570 eV (510 in HSE06). Structures were searched with the learned potential PET-MAD, and relaxed on the forces of r²SCAN+rVV10. The cations are in one fixed quasi-random arrangement. The film is a bulk cell with no surfaces, whose plane is held at this strain from the same composition's stress-free wurtzite phase (positive is tensile). Its height is free. Values in r²SCAN, PBEsol and LDA are each relaxed again in that functional, on its own lattice. Gaps are between the last filled and the first empty level on four k-points that include Γ, after a search for lower electronic states, and HSE06's are on the r²SCAN+rVV10 structures. Optical permittivities and Born charges are by perturbation theory, on k-points that our DFT code refines. The ions' harmonic response, the stiffness and the Berry phases are by finite differences on the k-point (¼, ¼, ¼).", "definitions": "Permittivities are relative and at fixed strain, stiffnesses are at fixed field, and piezoelectric constants are the proper ones. All are those of one domain, with no part from moving walls, hopping defects or a change of phase. Axis 3 is c, from a cation to the anion that it bonds along c, and the tensors are averaged about it. d33f = e33/C33 and e31f = e31 − e33·C13/C33 are a clamped film's, kt² = e33²/(e33² + ε₀·ε33·C33), and the sound speed is the longitudinal one at open circuit. Stiffnesses are the slopes of the stress in the strained state, and C13 is that of σ3. The effective polar frequency is that at which one vibration with all the Born charges' strength would give the ions' part of the permittivity. The shifts are means along axis 3, for a field or a strain along it, and linearity is tested only there. Coordinations are Hoppe's effective ones.", "known_errors": ["Mean errors of r²SCAN+rVV10 against measurements at room temperature, with marks that were set beforehand: undoped wurtzites' stiffness, 5% on 15 values (mark 10%); undoped wurtzites' piezoelectric constants, 17% on 6 values (mark 20%); undoped wurtzites' static permittivity, 8% on 5 values (mark 15%); AlScN's stiffness, 5% on 14 values (mark 10%) and 8% on 6 changes with doping (mark 50%); AlScN's piezoelectric constants e, 10% on 11 values (mark 20%) and 22% on 2 changes with doping (mark 50%); AlScN's piezoelectric constants d, 13% on 7 values (mark 30%); d33 in wurtzite alloys other than AlScN, 57% on 4 values (mark 30%), which misses; their gain in d33, 37% on 6 changes with doping (mark 50%); AlN alloys' coupling, 36% on 7 values (mark 30%) and 65% on 2 changes with doping (mark 50%), which misses; AlN alloys' sound speed, 6% on 5 values (mark 7%) and 20% on 3 changes with doping (mark 50%); AlN alloys' static permittivity, 19% on 8 values (mark 20%); wurtzites' optical permittivity, 12% on 11 values (mark 10%) and 37% on 5 changes with doping (mark 50%), which misses.", "For AlN and its alloys alone, the sizes were off by these amounts: static permittivity −35 to +15% (9 values); constants e −13 to +24% (14 values); constants d −22 to +28% (9 values); coupling −4 to +94% (7 values); stiffness −16 to +14% (19 values); optical permittivity −6 to −3% (3 values).", "Most alloys' measured values are films' or resonators', and laboratories differ by up to about half, so that error may not all be the method's. Strained films, GaN's piezoelectric constants and hosts other than AlN, GaN and ZnO weren't checked against measurements.", "Against denser k-meshes, in three alloys, the semilocal permittivities, stiffnesses and e33 moved by 0.2% at most, and the shears' e by under 2%.", "In 8 polar cells VASP, along our DFT code's patterns of shifts, differed on average by 12.6% in the ions' part of ε33, 1.2% in e33 and 0.3% in C33.", "In 12 nitride alloys, the standard deviation between two or three quasi-random arrangements was 0 to 8% in e33, 1 to 12% in d33f and 0 to 5% in ε33."], "phases": {"wurtzite": {"static_permittivity_33": {"r²SCAN+rVV10": 15.5, "r²SCAN": 15.85, "PBEsol": 16.63, "LDA": 15.8}, "static_permittivity_11": {"r²SCAN+rVV10": 11.01, "r²SCAN": 11.03, "PBEsol": 11.78, "LDA": 11.75}, "optical_permittivity_33": {"r²SCAN+rVV10": 5.37, "r²SCAN": 5.34, "PBEsol": 5.91, "LDA": 5.88}, "optical_permittivity_11": {"r²SCAN+rVV10": 5.32, "r²SCAN": 5.29, "PBEsol": 5.83, "LDA": 5.81}, "e33_C_per_m2": {"r²SCAN+rVV10": 1.37, "r²SCAN": 1.17, "PBEsol": 1.48, "LDA": 1.72}, "e31_C_per_m2": {"r²SCAN+rVV10": -0.83, "r²SCAN": -0.82, "PBEsol": -0.85, "LDA": -0.82}, "e15_C_per_m2": {"r²SCAN+rVV10": -0.42, "r²SCAN": -0.4, "PBEsol": -0.42, "LDA": -0.41}, "d33f_pm_per_V": {"r²SCAN+rVV10": 5.17, "r²SCAN": 4.49, "PBEsol": 6.05, "LDA": 6.71}, "e31f_C_per_m2": {"r²SCAN+rVV10": -1.51, "r²SCAN": -1.39, "PBEsol": -1.64, "LDA": -1.77}, "thickness_coupling_kt2_percent": {"r²SCAN+rVV10": 4.9, "r²SCAN": 3.6, "PBEsol": 5.7, "LDA": 7.6}, "C33_GPa": {"r²SCAN+rVV10": 264, "r²SCAN": 260, "PBEsol": 245, "LDA": 257}, "C11_GPa": {"r²SCAN+rVV10": 312, "r²SCAN": 313, "PBEsol": 286, "LDA": 290}, "C12_GPa": {"r²SCAN+rVV10": 177, "r²SCAN": 175, "PBEsol": 164, "LDA": 169}, "C13_GPa": {"r²SCAN+rVV10": 131, "r²SCAN": 127, "PBEsol": 131, "LDA": 142}, "C44_GPa": {"r²SCAN+rVV10": 76, "r²SCAN": 76, "PBEsol": 71, "LDA": 73}, "sound_speed_along_c_km_per_s": {"r²SCAN+rVV10": 8.93, "r²SCAN": 8.82, "PBEsol": 8.63, "LDA": 8.82}, "gap_eV": {"r²SCAN+rVV10": 2.61, "r²SCAN": 2.61, "PBEsol": 2.26, "LDA": 2.23, "HSE06": 3.45}, "lattice_constants_A": {"r²SCAN+rVV10": [3.122, 5.002], "r²SCAN": [3.124, 5.016], "PBEsol": [3.126, 4.991], "LDA": [3.103, 4.941]}, "what_explains_them_in_r²SCAN+rVV10": {"c_over_a": 1.602, "mean_u": 0.3963, "least_and_most_buckling_of_a_column_A": [-0.14, 0.81], "volume_per_cation_site_A3": 21.1, "density_g_per_cm3": 3.485, "by_element": {"Al": {"coordination": 4.0, "bond_A": 1.879, "bader_charge_e": 2.49, "born_charge_11_33_e": [2.63, 2.75], "shift_against_N_pm_per_MV_per_cm": 0.31, "shift_against_N_pm_per_percent_of_strain": 0.74}, "Sc": {"coordination": 4.0, "bond_A": 2.064, "bader_charge_e": 1.87, "born_charge_11_33_e": [3.22, 3.29], "shift_against_N_pm_per_MV_per_cm": 0.6, "shift_against_N_pm_per_percent_of_strain": 1.42}, "B": {"coordination": 3.3, "bond_A": 1.544, "bader_charge_e": 2.24, "born_charge_11_33_e": [2.54, 2.15], "shift_against_N_pm_per_MV_per_cm": 0.24, "shift_against_N_pm_per_percent_of_strain": -0.09}, "N": {"coordination": 2.9, "bond_A": 1.777, "bader_charge_e": -2.24, "born_charge_11_33_e": [-2.81, -2.83]}}, "mean_stress_in_the_plane_GPa": -9.3, "effective_polar_frequency_11_33_per_cm": [603, 452], "ions'_part_of_the_permittivity_33": {"linear": 10.13, "between fields of ±1 MV/cm": 10.11}, "with_the_ions_clamped": {"e33_C_per_m2": -0.6, "C33_GPa": 419}, "ions'_part_of_e33_C_per_m2": {"linear": 1.96, "between strains of ±0.5%": 1.96}}}}, "changes": {"from": "Al0.67Sc0.33N with B on 16.7% of the cation sites, as a (0001) film at 0% biaxial strain", "the wurtzite phase's static permittivity along c": {"r²SCAN+rVV10": -1.01, "r²SCAN": -0.7, "PBEsol": -1.41, "LDA": -1.94, "methods_agree_on_the_sign": "yes"}, "the wurtzite phase's e33, in C/m²": {"r²SCAN+rVV10": -1.13, "r²SCAN": -1.21, "PBEsol": -1.23, "LDA": -1.16, "methods_agree_on_the_sign": "yes"}, "the wurtzite phase's d33 with its plane clamped, in pm/V": {"r²SCAN+rVV10": -7.01, "r²SCAN": -7.01, "PBEsol": -8.74, "LDA": -8.7, "methods_agree_on_the_sign": "yes"}, "the wurtzite phase's thickness coupling kt², in %": {"r²SCAN+rVV10": -12.3, "r²SCAN": -12.1, "PBEsol": -14.4, "LDA": -14.5, "methods_agree_on_the_sign": "yes"}, "the wurtzite phase's C33, in GPa": {"r²SCAN+rVV10": 59, "r²SCAN": 53, "PBEsol": 62, "LDA": 70, "methods_agree_on_the_sign": "yes"}}, "r²SCAN+rVV10_structure_of_the_wurtzite_phase": {"cell_A": [[9.365, 0.0, 0.0], [0.0, 10.813, 0.0], [0.0, 0.0, 10.003]], "fractional_positions": {"Al": "0.9997 0.0135 0.9984; 0.1714 0.2456 0.0097; 0.0049 0.1682 0.2592; 0.9960 0.0197 0.5112; 0.9894 0.1890 0.7533; 0.1578 0.9268 0.2574; 0.9848 0.4881 0.5224; 0.9939 0.6640 0.7226; 0.1636 0.9254 0.7540; 0.3371 0.1666 0.2758; 0.5188 0.4125 0.2528; 0.5142 0.2456 0.5022; 0.3460 0.5039 0.0249; 0.5131 0.7392 0.9945; 0.5269 0.9184 0.2670; 0.5287 0.7496 0.5197; 0.5169 0.9051 0.7436; 0.8258 0.2511 0.9994; 0.6769 0.1625 0.2662; 0.8271 0.2531 0.5121; 0.6681 0.1624 0.7463; 0.8460 0.9250 0.2737; 0.6790 0.4963 0.5181; 0.8386 0.9166 0.7332", "Sc": "0.1568 0.4220 0.2216; 0.0016 0.4851 0.9347; 0.1522 0.7518 0.0087; 0.1388 0.7531 0.4839; 0.3443 0.9995 0.0018; 0.4998 0.2542 0.0024; 0.3467 0.9895 0.4884; 0.3193 0.1716 0.7143; 0.4966 0.4263 0.7513; 0.3484 0.6868 0.2502; 0.3300 0.4905 0.4741; 0.3211 0.6644 0.7486; 0.6797 0.9934 0.0035; 0.8386 0.4250 0.2442; 0.8308 0.7430 0.9845; 0.6978 0.6664 0.2607", "B": "0.1115 0.2786 0.5103; 0.1575 0.4176 0.6946; 0.9972 0.6848 0.2115; 0.6855 0.9959 0.5088; 0.7802 0.4027 0.7741; 0.6557 0.4987 0.9909; 0.8149 0.6975 0.5537; 0.6698 0.6532 0.7655", "N": "0.9998 0.0084 0.1903; 0.1746 0.2294 0.1964; 0.0063 0.1874 0.4537; 0.1341 0.4000 0.4407; 0.0041 0.0214 0.6970; 0.1340 0.2807 0.6608; 0.9992 0.1847 0.9401; 0.1853 0.4134 0.0025; 0.9887 0.5520 0.1874; 0.1387 0.7513 0.2267; 0.9559 0.6551 0.5182; 0.1436 0.9332 0.4397; 0.0275 0.4883 0.7138; 0.1513 0.7657 0.6947; 0.0009 0.6646 0.9105; 0.1597 0.9290 0.9428; 0.3454 0.9902 0.2258; 0.5072 0.2437 0.2126; 0.3413 0.1750 0.4632; 0.5270 0.4126 0.4451; 0.3432 0.9806 0.6971; 0.5125 0.2509 0.6910; 0.3232 0.1727 0.9260; 0.5100 0.4367 0.9565; 0.3529 0.5011 0.2238; 0.5345 0.7641 0.1822; 0.3520 0.6847 0.4588; 0.5518 0.9136 0.4563; 0.2977 0.4775 0.6844; 0.5307 0.7237 0.7071; 0.3384 0.6651 0.9678; 0.5139 0.8977 0.9284; 0.6819 0.0024 0.2070; 0.8392 0.2437 0.1879; 0.6764 0.1519 0.4567; 0.8290 0.4124 0.4501; 0.6744 0.0001 0.6744; 0.8192 0.2762 0.7052; 0.6732 0.1647 0.9319; 0.7864 0.4122 0.9242; 0.6638 0.4998 0.1555; 0.8703 0.7645 0.1960; 0.6907 0.6626 0.4710; 0.8287 0.9460 0.4595; 0.6972 0.5040 0.7047; 0.8051 0.7352 0.7015; 0.6594 0.6359 0.9232; 0.8542 0.9206 0.9211"}}, "run_times": ["one phase's search with PET-MAD, and its r²SCAN+rVV10 relaxations in our DFT code, 2 runs (96 atoms): 191 to 359 s each on 8 vCPUs (AMD EPYC).", "one phase's r²SCAN+rVV10 relaxations in our DFT code as a clamped film, with starts and steps from PET-MAD (96 atoms): 118 s on 8 vCPUs (AMD EPYC).", "r²SCAN+rVV10 relaxations and responses to fields and strains, for 1 phase, in our DFT code (96 atoms): 618 s on 16 vCPUs (AMD EPYC).", "the phases relaxed again in r²SCAN, in our DFT code, with steps from PET-MAD (96 atoms): 105 s on 8 vCPUs (AMD EPYC).", "r²SCAN relaxations and responses to fields and strains, for 1 phase, in our DFT code (96 atoms): 385 s on 16 vCPUs (AMD EPYC).", "the phases relaxed again in PBEsol, in our DFT code, with steps from PET-MAD (96 atoms): 61 s on 8 vCPUs (AMD EPYC).", "PBEsol relaxations and responses to fields and strains, for 1 phase, in our DFT code (96 atoms): 668 s on 16 vCPUs (Intel Xeon).", "the phases relaxed again in LDA, in our DFT code, with steps from PET-MAD (96 atoms): 76 s on 8 vCPUs (AMD EPYC).", "LDA relaxations and responses to fields and strains, for 1 phase, in our DFT code (96 atoms): 225 s on 16 vCPUs (AMD EPYC).", "HSE06 single points in our DFT code, with a search for lower electronic states (96 atoms): 10 s on one H200."]}